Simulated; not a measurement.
{"formula": "BaCa2MnSe4", "space_group": "Cmcm", "property": "effective masses", "method": {"name": "r²SCAN+rVV10 without spin–orbit coupling or phonons, as the bare bands' conductivity masses, averaged over each edge's carriers at 300 K", "program": "The DFT code and BoltzTraP2 26.3.1", "known_error": "We have no test on magnets, whose masses depend strongly on the functional."}, "notes": ["A carrier's mass is the harmonic mean over directions.", "The distance to the next band is the least at one k-point, among the states within 0.1 eV of the edge.", "The masses are averaged over magnetic domains.", "The moments are held in their order, which a real crystal may have lost at 300 K. Another order, even of nearly the same energy, can halve or double a heavy mass.", "The remaining notes are on the crystal's structure and ground state.", "Without a U, the gap in r²SCAN+rVV10 of a compound with moments on an open d shell can be several times too narrow.", "r²SCAN+rVV10 can choose the wrong magnetic order, or give one to a crystal that really has none."], "values": {"electron_mass_mₑ": 0.7, "electron_masses_by_direction_mₑ": {"along a": 0.48, "along b": 0.79, "along c": 1.1}, "electron_density_of_states_mass_mₑ": 0.71, "effective_density_of_conduction_states_at_300_K_per_cm3": 1.5e+19, "distance_to_the_next_conduction_band_of_its_spin_eV": 0.13, "hole_mass_mₑ": 1.5, "hole_masses_by_direction_mₑ": {"along c": 0.59, "along a": 3.5, "along b": 15}, "hole_density_of_states_mass_mₑ": 2.6, "effective_density_of_valence_states_at_300_K_per_cm3": 1e+20, "distance_to_the_next_valence_band_of_its_spin_eV": 0.07}, "structure": {"cell": {"a": 4.242, "b": 14.259, "c": 14.486}, "sites": [["Ba", "4c", 0, 0.1165, 0.25], ["Ca", "8f", 0, 0.3713, 0.0515], ["Mn", "4c", 0, 0.8446, 0.25], ["Se", "4a", 0, 0, 0], ["Se", "4c", 0, 0.4402, 0.25], ["Se", "8f", 0, 0.2643, 0.6176]], "relaxed_in": "r²SCAN+rVV10", "starting_structure": "a calculated one from the Alexandria database"}, "ground_state": {"method": "r²SCAN+rVV10", "program": "dft", "energy_above_hull_meV_per_atom": 34, "magnetic_order": "antiferromagnetic"}, "notes_on_the_results": {"notes": ["The magnetic cell is twice as large as the crystal's primitive cell. That folds the bands, so the next band can be the same one, brought from another wavevector."]}, "run_times": {"this_property": ["r²SCAN+rVV10 single point with band energies, 6 runs (32 atoms, 48 k-points, spin-polarised): from 70 s (bands at 24 k-points) to 5.5 min (bands at 320 k-points) on 16 vCPUs (AMD EPYC), summing to 24 min.", "BoltzTraP2, band interpolation and Boltzmann transport (32 atoms, 18 bands, 476 irreducible k-points): 12 s on 4 vCPUs (AMD EPYC).", "Together these used 6.3 vCPU-hours."]}}